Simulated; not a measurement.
{"formula": "Ti6AuZn5", "space_group": "Cmmm", "property": "Mössbauer parameters", "of": {"nucleus": "197Au"}, "method": {"name": "r²SCAN", "program": "dft", "known_error": "Those of linear gold(I) were 11 to 38% too small, and those of square-planar gold(III) up to 1.9 mm/s off, most of all where the measured one is near zero. These runs use the DFT code's usual PAW data, as the ground state did."}, "notes": ["The hyperfine field rests on the calculated magnetic order, leaves out its orbital and dipolar parts, which can be as large, and isn't given as a value. It has hardly been tested at this nucleus, and may be several times off.", "Spin–orbit coupling is left out, which can move the gradients at and beside Au. In our tests it moved some heavy elements' by next to nothing, and Bi's in Bi₂Se₃ by over half.", "The gradients are those of the magnetic state, whose order, uneven filling of the orbitals or slight distortion can give a site a gradient or an asymmetry that the structure's symmetry forbids.", "The line was fitted to shifts from −1.47 to +2.45 mm/s, so one outside that range may be further off.", "The remaining notes are on the crystal's structure and ground state.", "r²SCAN can give a metal moments that are too large, or that the real one lacks, and can choose the wrong order."], "caution": "The crystal's structure or ground state is in some doubt; see the notes after the results.", "structure": {"cell": {"a": 3.979, "b": 11.967, "c": 7.869}, "sites": [["Ti", "4k", 0, 0, 0.2541], ["Ti", "8n", 0, 0.3324, 0.2534], ["Au", "2b", 0.5, 0, 0], ["Zn", "2c", 0.5, 0, 0.5], ["Zn", "4i", 0, 0.1662, 0], ["Zn", "4j", 0, 0.1666, 0.5]], "relaxed_in": "r²SCAN", "starting_structure": "a calculated one from the Alexandria database"}, "values": {"sites": {"Au": {"isomer_shift_mm_per_s": null, "quadrupole_splitting_mm_per_s": -2.01, "Vzz_1e21_V_per_m2": -18.8, "asymmetry": 0.25, "Vzz_axis": "along c", "contact_hyperfine_field_T": null}}}, "ground_state": {"method": "r²SCAN", "program": "dft", "energy_above_hull_meV_per_atom": 18, "magnetic_order": "antiferromagnetic"}, "notes_on_the_results": {"notes": ["The parameters are for atoms at rest. Velocities are for the γ ray of 77.3 keV. The splitting has the sign of eQVzz, for the ground level's tabulated quadrupole moment Q of +547 mb (Stone, IAEA, INDC(NDS)-0833, 2021).", "At Au the isomer shift comes out as +5.08 mm/s.", "At Au the calculation gives a contact hyperfine field of zero.", "By Löwdin's projections in the DFT code, Au's d orbitals hold 9.56 electrons, and dxy + dx²−y² − (dxz + dyz)/2 − dz² is +0.04, with z along the axis of Vzz. These counts move charge from anions to cations, so they compare only between sites with like neighbours, and to about 0.03 electron. A positive imbalance makes Vzz more positive, but uneven p orbitals, which aren't counted, often outweigh it.", "The isomer shift is against a source in Pt, from the density at the nucleus by a straight line that is fitted to the measured shifts of 12 sites. It misses those by nearly a fifth of their range, so the shift isn't given as a value.", "The remaining notes are on the crystal's structure and ground state.", "The crystal's relaxation moved far from the starting structure."]}, "run_times": {"this_property": ["r²SCAN single point with electric field gradients (24 atoms, 576 k-points, spin-polarised): 2.6 min on 16 vCPUs (AMD EPYC).", "r²SCAN single point with electric field gradients on a coarser k-mesh as a check (24 atoms, 324 k-points, spin-polarised): 2.2 min on 16 vCPUs (Intel Xeon).", "r²SCAN single point (24 atoms, 288 k-points, spin-polarised): 86 s on 16 vCPUs (Intel Xeon).", "Together these used 99 vCPU-minutes."]}}